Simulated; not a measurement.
{"formula": "LaGa2Sn", "space_group": "P4/mmm", "property": "electric field gradients and quadrupole couplings", "method": {"name": "r²SCAN", "program": "dft", "known_error": "In our tests on 74 crystals, 83 quadrupole couplings of various elements lay typically 10% from the measured ones, and within 25% four times in five, though small ones can be far off."}, "notes": ["The gradients are for atoms at rest. Vzz is the tensor's principal value of largest size. A coupling is the size of eQVzz/h, for the isotope's tabulated quadrupole moment Q (Stone, IAEA, INDC(NDS)-0833, 2021).", "Spin–orbit coupling is left out, which can move the gradients at and beside Sn. In our tests it moved some heavy elements' by next to nothing, and Bi's in Bi₂Se₃ by over half.", "The remaining notes are on the crystal's structure and ground state.", "r²SCAN puts grey tin, the reference for Sn, about 0.1 eV per atom too far below white tin, the metal (against the real difference in Mehl et al., arXiv:2010.07168). So a metal's formation energy can be about 0.1 eV too high for each Sn atom, as our fit to measured intermetallics also finds, with a wide scatter. That changes its energy above the hull only where elemental Sn is a competing phase."], "caution": "Some of these results are doubtful; see the notes after them.", "structure": {"cell": {"a": 4.636, "c": 4.439}, "sites": [["La", "1a", 0, 0, 0], ["Ga", "2e", 0, 0.5, 0.5], ["Sn", "1c", 0.5, 0.5, 0]], "relaxed_in": "r²SCAN", "starting_structure": "a calculated one from the Alexandria database"}, "values": {"sites": {"La": {"Vzz_1e21_V_per_m2": -3.5, "asymmetry": 0.0, "isotope": "139La", "quadrupole_coupling_size_MHz": 17.4, "highest_NQR_line_MHz": 3.73}, "Ga": {"Vzz_1e21_V_per_m2": 6.23, "asymmetry": 0.27, "Vzz_axis": "at right angles to c", "isotope": "69Ga", "quadrupole_coupling_size_MHz": 25.8, "highest_NQR_line_MHz": 13.0}, "Sn": {"Vzz_1e21_V_per_m2": 18.5, "asymmetry": 0.0}}}, "ground_state": {"method": "r²SCAN", "program": "dft", "energy_above_hull_meV_per_atom": 132, "magnetic_order": "none"}, "notes_on_the_results": {"notes": ["By Löwdin's projections, Ga's p orbital along the axis of Vzz holds 0.53 electrons, and the two across it 0.67 each on average. These counts move charge from anions to cations, so they compare only between sites with like neighbours, and to about 0.03 electron. In our tests an imbalance of under 0.2 electron followed the gradient poorly.", "At La and Sn, a coarser mesh of k-points may change the gradient by up to a quarter, or by 0.04 × 10²¹ V/m² where it is small."]}, "run_times": {"this_property": ["r²SCAN single point with electric field gradients (4 atoms, 10,404 k-points): 16 s on 16 vCPUs (AMD EPYC).", "r²SCAN single point with electric field gradients (4 atoms, 4,056 k-points): 22 s on 4 vCPUs (AMD EPYC).", "r²SCAN single point (4 atoms, 2,156 k-points): 26 s on 4 vCPUs (AMD EPYC).", "Together these used 7.5 vCPU-minutes."]}}